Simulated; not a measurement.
{"material": "amorphous Zr₆₀La₄₀ oxide", "family": "amorphous high-κ oxides", "design": {"base": "Zr", "second": "La", "second_percent": 40, "third": null, "third_percent": 0, "fourth": null, "fourth_percent": 0, "nitrogen": 0}, "nominal_atomic_percent": {"La": 14.29, "O": 64.29, "Zr": 21.43}, "method": "One cell of this glass, which learned potentials quenched from the melt and DFT then relaxed. One cell's values scatter about the glass's. Springs kept the hot anions from pairing. So fast a quench leaves more disorder than a real glass has, and the composition may really crystallise or unmix. VASP then calculated the cells in r²SCAN+rVV10 at one k-point, without spin. A cell counts as relaxed if no force is over 0.15 eV/Å. A learned potential proposes how the ions follow a strain or a field, and directions in which it slides are pinned. That can leave one cell's modulus a fifth too high. The moduli are Voigt's averages, an upper bound. Neighbours are counted within 1.32 times the cation's usual distance to its three nearest anions, and their means are over the cations. The mean bond length averages each kind of bond's median. The formation energy is from the elements' crystals and molecules, whose runs had their own cutoff and k-meshes, with no correction. The electrons' responses are plain r²SCAN's. The spectrum is of independent electrons on a finer mesh, with the empty bands raised by HSE06's shift. Tauc's line is fitted where α is 30,000 to 200,000 per cm, and no gap is given where it ends well below the cells' lowest transitions. The index is at 633 nm, from ε∞ in a finite field, with that spectrum's dispersion.", "check_against_measurements": {"summary": "Against measurements on dense films and bulk glasses of oxides and oxynitrides, this method's mean error, and its root-mean-square error in a change, were: density 1% low and 5% (45 cases); Young's modulus 18% low and 21% (29 cases); index 1% high and 3% (34 cases); dielectric constant κ 3% low and 37% (76 cases); Tauc gap 13% low and 23% (31 cases, and 1 with no value). Over amorphous materials of all sorts, they were 1% high and 2% for 50 bond lengths, and 1% high and 13% for 53 coordination numbers. No formation energy or thermal conductivity was compared.", "properties": {"density": {"bar": "met", "least_change_taken_as_resolved": "12%"}, "Young's modulus": {"bar": "missed, with an error in a change of 21% (23% among films), against a bar of 11% and 64% for predicting no change", "least_change_taken_as_resolved": "26%"}, "refractive index": {"bar": "missed, with an error in a change of 4.1% among films, against a bar of 3.5% and 19% for predicting no change", "least_change_taken_as_resolved": "7%"}, "dielectric constant κ": {"bar": "missed, with an error in a change of 37% (45% among films), against a bar of 15% and 90% for predicting no change", "least_change_taken_as_resolved": "57%"}, "Tauc gap": {"bar": "missed, with an error in a change of 23%, against a bar of 9% and 39% for predicting no change", "least_change_taken_as_resolved": "26%"}, "mean bond length": {"bar": "missed, with an error in a change of 2.7% among films, against a bar of 2% and 22% for predicting no change", "least_change_taken_as_resolved": "4%"}, "mean coordination number": {"bar": "missed, with an error in a change of 13% (15% among films), against a bar of 10% and 69% for predicting no change", "least_change_taken_as_resolved": "17%"}}}, "known_limit": "In the comparison with measurements, five of nine films with much La or Zr had a calculated κ of 1.6 to 1.8 times the measured one, though two of LaLuO₃ had a third too little. So a rise in κ that comes from adding either may not be real.", "atoms_in_the_cell": {"La": 14, "O": 63, "Zr": 21}, "density_g_per_cm3": 5.602, "youngs_modulus_gpa": 90.962, "mean_coordination": 6.314, "mean_bond_length_angstrom": 2.266, "formation_energy_ev_per_atom": -3.676, "static_dielectric_constant": 23.9, "refractive_index": 2.096, "tauc_gap_ev": 5.256, "bulk_modulus_gpa": 81.882, "shear_modulus_gpa": 34.59, "electronic_dielectric_constant": 4.252, "hse06_gap_between_levels_at_gamma_ev": 5.322, "failures": [], "structure_from_the_learned_potential": {"cubic_cell_side_angstrom": 11.306, "positions_angstrom": {"La": [[10.46, 9.905, 6.829], [4.668, 10.856, 10.538], [3.232, 10.275, 7.2], [0.074, 5.393, 10.506], [4.749, 2.28, 4.61], [2.34, 1.8, 1.458], [6.733, 11.299, 2.039], [8.211, 10.9, 9.738], [2.712, 5.332, 2.466], [3.661, 5.137, 6.711], [9.708, 2.277, 7.76], [6.273, 7.497, 0.745], [7.904, 3.993, 10.754], [10.538, 4.042, 2.617]], "O": [[8.407, 3.32, 3.248], [2.983, 7.734, 6.821], [4.573, 9.08, 0.953], [1.487, 11.208, 2.63], [4.311, 6.311, 8.763], [6.579, 4.853, 1.368], [4.159, 1.812, 11.144], [0.052, 3.116, 9.379], [1.292, 1.099, 10.491], [8.853, 1.894, 10.038], [4.279, 9.156, 9.01], [2.325, 4.133, 0.208], [6.218, 0.823, 9.172], [5.786, 9.374, 6.804], [7.267, 3.574, 8.526], [4.138, 3.389, 2.52], [0.835, 1.747, 7.071], [4.031, 6.437, 0.639], [7.401, 9.647, 3.747], [1.417, 3.443, 3.291], [6.783, 2.036, 0.927], [1.773, 5.425, 8.51], [0.192, 6.84, 4.015], [6.071, 4.373, 4.733], [9.309, 7.389, 1.857], [10.044, 3.766, 0.363], [4.67, 9.118, 3.956], [11.27, 1.922, 1.583], [5.333, 3.216, 6.928], [9.305, 8.113, 5.567], [2.853, 3.104, 5.676], [9.16, 0.495, 6.304], [6.86, 7.046, 2.984], [8.811, 0.588, 2.793], [0.459, 7.425, 6.495], [5.315, 4.115, 10.337], [10.385, 11.12, 0.376], [6.004, 6.205, 6.818], [8.914, 5.857, 4.182], [10.382, 9.435, 3.16], [8.869, 5.752, 7.241], [0.532, 5.908, 1.496], [6.933, 7.583, 9.474], [8.989, 9.142, 8.367], [2.177, 8.234, 2.641], [0.508, 8.712, 0.374], [10.55, 0.101, 9.028], [4.134, 0.012, 5.25], [9.007, 5.956, 10.337], [1.913, 9.735, 5.138], [6.685, 0.839, 4.555], [2.135, 7.077, 10.359], [10.773, 1.587, 4.261], [6.998, 9.998, 0.148], [3.343, 3.535, 8.791], [3.501, 0.925, 8.499], [2.971, 6.063, 4.647], [11.151, 4.33, 5.665], [1.186, 9.544, 8.484], [2.493, 10.156, 11.044], [8.425, 3.141, 5.973], [10.909, 7.194, 8.979], [4.225, 0.532, 2.622]], "Zr": [[1.873, 2.165, 8.768], [0.951, 2.781, 5.206], [3.15, 10.348, 3.544], [5.24, 2.539, 8.84], [1.573, 7.425, 8.348], [10.643, 1.872, 10.943], [5.498, 7.772, 8.119], [3.38, 5.268, 10.183], [10.249, 6.229, 5.699], [8.572, 8.048, 3.65], [8.634, 1.618, 4.597], [5.93, 10.169, 5.046], [5.235, 3.183, 0.867], [7.225, 5.021, 3.298], [7.055, 4.473, 6.723], [8.887, 7.139, 8.762], [11.226, 7.809, 2.083], [2.764, 8.303, 0.601], [10.728, 0.067, 2.484], [1.863, 7.686, 4.964], [0.593, 10.343, 10.326]]}}, "structure_relaxed_by_dft": {"cubic_cell_side_angstrom": 11.3, "positions_angstrom": {"La": [[10.512, 9.92, 6.8], [4.675, 10.838, 10.537], [3.212, 10.28, 7.204], [0.074, 5.398, 10.508], [4.742, 2.303, 4.633], [2.351, 1.785, 1.427], [6.685, 11.268, 2.042], [8.228, 10.864, 9.749], [2.694, 5.318, 2.46], [3.678, 5.144, 6.699], [9.704, 2.26, 7.74], [6.327, 7.496, 0.725], [7.916, 3.973, 10.739], [10.54, 4.007, 2.616]], "O": [[8.397, 3.322, 3.246], [3.012, 7.738, 6.821], [4.6, 9.058, 0.973], [1.46, 11.248, 2.696], [4.293, 6.318, 8.773], [6.608, 4.859, 1.347], [4.19, 1.814, 11.113], [0.061, 3.131, 9.346], [1.313, 1.111, 10.464], [8.85, 1.879, 10.017], [4.203, 9.115, 9.054], [2.289, 4.122, 0.2], [6.229, 0.789, 9.151], [5.722, 9.43, 6.851], [7.261, 3.551, 8.517], [4.153, 3.382, 2.513], [0.822, 1.722, 7.04], [4.034, 6.4, 0.653], [7.334, 9.623, 3.77], [1.446, 3.39, 3.259], [6.789, 2.015, 0.932], [1.785, 5.409, 8.515], [0.202, 6.89, 4.015], [6.087, 4.389, 4.746], [9.276, 7.441, 1.833], [10.044, 3.759, 0.348], [4.555, 9.065, 4.079], [11.261, 1.91, 1.558], [5.332, 3.215, 6.92], [9.327, 8.116, 5.578], [2.841, 3.108, 5.694], [9.179, 0.482, 6.269], [6.862, 7.049, 2.984], [8.769, 0.563, 2.797], [0.505, 7.379, 6.494], [5.332, 4.107, 10.329], [10.387, 11.112, 0.362], [6.014, 6.214, 6.845], [8.935, 5.87, 4.151], [10.353, 9.446, 3.163], [8.883, 5.737, 7.211], [0.502, 5.911, 1.516], [6.936, 7.658, 9.451], [9.055, 9.142, 8.377], [2.169, 8.268, 2.63], [0.506, 8.695, 0.356], [10.575, 0.142, 9.023], [4.084, 0.048, 5.239], [8.968, 5.967, 10.321], [1.837, 9.756, 5.184], [6.652, 0.838, 4.575], [2.133, 7.057, 10.374], [10.735, 1.597, 4.221], [7.009, 9.977, 0.168], [3.362, 3.531, 8.784], [3.498, 0.924, 8.49], [2.969, 6.054, 4.634], [11.148, 4.313, 5.585], [1.189, 9.531, 8.496], [2.488, 10.19, 11.129], [8.426, 3.136, 5.966], [10.913, 7.16, 8.95], [4.232, 0.48, 2.596]], "Zr": [[1.874, 2.178, 8.728], [0.955, 2.75, 5.176], [3.103, 10.36, 3.568], [5.247, 2.515, 8.837], [1.594, 7.41, 8.354], [10.653, 1.87, 10.903], [5.471, 7.784, 8.119], [3.39, 5.25, 10.185], [10.274, 6.217, 5.678], [8.577, 8.072, 3.661], [8.6, 1.611, 4.583], [5.873, 10.168, 5.066], [5.263, 3.187, 0.869], [7.23, 5.039, 3.291], [7.068, 4.47, 6.721], [8.889, 7.135, 8.735], [11.207, 7.825, 2.079], [2.783, 8.297, 0.608], [10.698, 0.094, 2.49], [1.894, 7.699, 4.964], [0.606, 10.341, 10.336]]}}, "run_times": ["melt and quench on the learned potential PET-MAD-S 1.6, 6 runs (98 atoms): 3,520 to 15,128 s each on 4 vCPUs (AMD EPYC, Intel Xeon).", "r²SCAN+rVV10 relaxation in VASP, 6 runs (98 atoms): 391 to 1,159 s each on 16 vCPUs (AMD EPYC, Intel Xeon).", "r²SCAN response to a field in VASP, 4 runs (98 atoms): 1,867 to 3,916 s each on 16 vCPUs (AMD EPYC, Intel Xeon).", "r²SCAN+rVV10 force constants in VASP, 4 runs (98 atoms): 800 to 982 s each on 16 vCPUs (AMD EPYC, Intel Xeon).", "r²SCAN+rVV10 elastic constants in VASP, 6 runs (98 atoms): 1,398 to 2,228 s each on 16 vCPUs (AMD EPYC).", "HSE06 levels in VASP, 4 runs (98 atoms): 412 to 696 s each on 16 vCPUs (AMD EPYC, Intel Xeon).", "r²SCAN optical spectrum in VASP, 4 runs (98 atoms): 985 to 1,517 s each on 16 vCPUs (AMD EPYC, Intel Xeon).", "r²SCAN response to a field in VASP (again, by damped steps, as the Born charges had missed their sum rule) (98 atoms): 6,436 s on 16 vCPUs (AMD EPYC)."]}